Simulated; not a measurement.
{"fragment": "ZrCpCl2", "formula": "ZrC5H5Cl2", "abbreviations": {"Cp": "cyclopentadienyl, C5H5"}, "face": "ZrSi₂(021)", "about": "Part of a network of reactions for the thermal atomic layer deposition of ZrSi2 on itself. The slab was cut from the crystal at rev-vdW-DF2's lattice (a = 3.698, b = 14.789, c = 3.674 Å), and is 8.9 Å thick, with its lowest 56% of atoms held and Si outermost. In rev-vdW-DF2 it had the lowest surface energy, by only 2.8%, of 36 endings of 9 low-index faces that aren't polar, each in its smallest cell, at chemical potentials midway between those of the film's equilibria with its two neighbouring solids. In rev-vdW-DF2's tests of this slab with Cl, CO and an adatom, a finer k-mesh than the energies' moved an energy of adsorption by up to 0.02 eV (1.3%), a wider cell (where the site was the same) by 0.03 eV (2.3%), and more held layers by 0.10 eV (7.1%), where the percentages are of those energies' mean size. By rev-vdW-DF2's static energies this ending would take up more Si even at the film's Si-poor limit, so a lone fragment here binds to a face that would probably be partly covered.", "method": "Plane-wave PAW DFT. rev-vdW-DF2 made the structures and vibrations, from starts that learned potentials proposed, and r²SCAN+rVV10, optB88-vdW and RPBE are single points on those structures. optB88-vdW is close kin to rev-vdW-DF2, so their agreement shows little, and RPBE has no dispersion, so it binds large fragments too weakly. A star marks what is adsorbed. Each fragment is alone in its cell on a clean face, where a film that grows is crowded and rough. Energies are electronic, with no zero-point energy unless they say so. The slab is Zr18Si36, with its lowest 30 atoms held, in a cell of 0.92 nm² by 27.5 Å, with a dipole correction. Its k-mesh is 2×2 shifted for structures and 3×3 for energies, which are extrapolated from a Gaussian smearing of 0.2 eV. Each energy had a search for lower electronic states. rev-vdW-DF2's also tested for a magnet, and the other methods have spin only where it found one. Free molecules and solids were relaxed in rev-vdW-DF2 too, in cells and meshes of their own, and each method has one cutoff for them and the slab. Atoms count as bonded within 1.22 times the sum of their covalent radii plus 0.1 Å, and hollows of different stacking aren't told apart. Wavenumbers are with the slab held still, so by the reduced mass the stretch of a bond to one of its atoms is too low, by up to about half where that atom is much the lighter.", "search": "The learned potential PET-MAD relaxed 112 starts, which were made by docking it at random sites. It then tried 96 changes to the lowest. Another learned potential relaxed 144 more starts. DFT relaxed 2 of the proposed structures.", "known_errors": ["Against 9 binding energies of H, O and small molecules on Ru, Rh and Ir, derived from measurements, the mean absolute error was 0.33 eV (29% of the mean size) in rev-vdW-DF2, 0.49 (43%) in r²SCAN+rVV10, 0.33 (29%) in optB88-vdW and 0.29 (25%) in RPBE. In rev-vdW-DF2, all of them were too strong. RPBE's error is mostly that of NH₃ and two alkanes, which it binds too weakly or not at all. In rev-vdW-DF2, 7 differences between them of over 0.2 eV (0.61 on average) were 25% off, and 100% had the right sign. So rev-vdW-DF2 missed our pass mark (0.2 eV and 25%, with differences under 50% off and 85% right in sign). Trends between faces are barely tested. No measured case had a halogen, a precursor or a large ligand, or was on Mo or a compound.", "In all 26 whole reactions that were checked against tabulated enthalpies (of metal halides, carbonyls and RuO₄), all four methods put the way from the gaseous precursor to the film too far uphill, by a mean 1.6 to 1.9 eV a molecule (47% to 57% of the mean size). Their spread doesn't show this error, and how it's shared among the steps is unknown.", "A random 75 early fragments were searched again, about three times as hard and from another seed. In rev-vdW-DF2 that found a state over 0.1 eV lower (3% of a mean formation energy) in 6 of them, by at most 0.8 eV. The larger ones among them had had about 50 to 65 starts on PET-MAD, where later ones have 112."], "first_starts_that_became_something_else_on_PET-MAD": {"ZrH(cyclo[CCHCHCHCH])Cl2*": 2, "Zr(CHCHCHCHCHCl)Cl*": 1, "ZrCpCl* + Cl*": 1}, "formation_energy_eV": {"reaction": "Zr(solid) + 5 CH4(g) + 2 HCl(g) → ZrCpCl2* + 8.5 H2(g)", "rev-vdW-DF2": -0.53, "r²SCAN+rVV10": -0.16, "optB88-vdW": -0.7, "RPBE": 1.74, "range": "2.44 eV, 312% of their mean size (0.54 eV without RPBE)", "signs": "differ, but only by RPBE's"}, "in_rev-vdW-DF2": {"bonded": "Zr to 3 Si and 3 Zr; Cl to 1 Zr (×2)", "bonds_to_the_slab_Å": {"Zr1–Si(s)": [2.73, 2.74, 3.27], "Zr1–Zr(s)": [3.56, 3.56, 3.83], "Cl12–Zr(s)": [2.68], "Cl13–Zr(s)": [2.69]}, "own_bonds_Å": {"Zr1–C2": 2.5, "Zr1–C4": 2.51, "C2–C4": 1.42, "Zr1–C6": 2.51, "C4–C6": 1.42, "Zr1–C8": 2.51, "C6–C8": 1.42, "Zr1–C10": 2.5, "C2–C10": 1.42, "C8–C10": 1.42, "Zr1–Cl12": 2.55, "Zr1–Cl13": 2.55}, "bader_charge_e": 0.0, "bader_charges_e": {"Zr1": 1.79, "C2": -0.14, "C4": -0.13, "C6": -0.15, "C8": -0.16, "C10": -0.15, "Cl12": -0.69, "Cl13": -0.69}, "work_function_eV": {"clean": 4.95, "with_it": 4.4}, "d_band_centre_of_the_bonded_atoms_when_clean_eV": 1.3, "largest_move_of_a_slab_atom_Å": 0.19, "wavenumbers_cm-1": "48 65 71 79 91 114 128 131 188 206 243 254 294 296 326 596 599 792 797 810 828 830 884 897 1003 1004 1046 1054 1120 1245 1355 1359 1421 1425 3114 3132 3136 3146 3158", "structure_Å": "Zr1 0.00 0.00 1.36; C2 0.04 -0.83 3.72; H3 -0.91 -0.93 4.24; C4 0.85 0.33 3.70; H5 0.63 1.27 4.19; C6 1.99 0.06 2.89; H7 2.80 0.75 2.67; C8 1.88 -1.28 2.43; H9 2.61 -1.80 1.81; C10 0.67 -1.83 2.93; H11 0.30 -2.83 2.74; Cl12 -0.56 2.46 1.76; Cl13 -2.49 -0.42 1.76; Si(s) -0.09 0.05 -1.90; Zr(s) 2.24 -1.51 -1.35; Zr(s) -2.71 -0.39 -0.92; Zr(s) -0.67 2.65 -0.92; Si(s) -0.38 -2.00 -0.47; Si(s) 1.70 1.10 -0.47"}, "run_times": ["a search for a fragment's poses with the learned potential PET-MAD (67 atoms): 373 s on 16 vCPUs (Intel Xeon).", "relaxations with a learned potential, and not DFT (67 atoms): 27 s on one shared H100.", "rev-vdW-DF2 relaxation of a slab, 3 runs (54 to 67 atoms): 18 to 346 s each on 16 vCPUs (AMD EPYC, Intel Xeon).", "rev-vdW-DF2 single point on a slab, with a search for lower electronic states, 3 runs (54 to 67 atoms): 10 to 330 s each on 16 vCPUs (AMD EPYC, Intel Xeon).", "r²SCAN+rVV10 single point on a slab, with a search for lower electronic states, 2 runs (54 to 67 atoms): 105 to 227 s each on 16 vCPUs (AMD EPYC, Intel Xeon).", "optB88-vdW single point on a slab, with a search for lower electronic states, 2 runs (54 to 67 atoms): 29 to 75 s each on 16 vCPUs (AMD EPYC, Intel Xeon).", "RPBE single point on a slab, with a search for lower electronic states, 2 runs (54 to 67 atoms): 38 to 42 s each on 16 vCPUs (Intel Xeon).", "rev-vdW-DF2 force constants of an adsorbate by finite differences in the DFT code, 3 runs (67 atoms): 261 to 611 s each on 16 vCPUs (AMD EPYC, Intel Xeon)."]}